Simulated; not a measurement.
{"formula": "K8At5Br3", "space_group": "R-3m", "property": "point defect", "of": {"defect": "O on Br's site"}, "method": {"name": "r²SCAN+rVV10 supercell at one k-point, searched from several starting structures in PBEsol, corrected for its size, and set against HSE06's band edges", "program": "VASP 6.6.1, with our DFT code for the band edges and the permittivity, and pydefect 0.10.1 for the correction", "known_error": "Twenty-four acceptors' levels were 0.26 eV from measured ones on average, and mostly too deep; formation energies were 0.5 eV off for Schottky and Frenkel pairs, nearly all in halides, and a like calculation of neutral oxygen vacancies was 0.8 eV off."}, "notes": ["Charges from +1 to −1 were calculated, in a supercell of 48 atoms whose images lie 9.8 Å apart. There, at one mean-value k-point, away from Γ, VASP relaxed twelve defect structures with PBEsol, and then, with r²SCAN+rVV10, the best at each charge that the defect held. A relaxation stops, often at its first step in the second functional, once it is predicted to gain under 4 meV more in the first or 8 meV in the second, and that gain is counted. One that runs out of steps may have up to 50 meV left. The size correction (after Kumagai and Oba) uses a static permittivity of 5.1.", "The remaining notes are on the crystal's structure and ground state.", "Nearly all the compounds of At from which the hull is built are copies of like elements' compounds, so a missing competing phase is likelier than usual.", "Spin–orbit coupling, left out unless a result names it, is strong in At. In our r²SCAN tests it raised four astatides' formation energies by 0.2 eV per At atom, lowered KAtF₄'s by as much, and narrowed the astatides' gaps by up to 0.9 eV.", "The gap in r²SCAN+rVV10 is typically 20 to 30% too narrow, by our tests.", "With spin–orbit coupling a gap in r²SCAN+rVV10 is usually too narrow, so it needn't be nearer the real one than the gap without."], "caution": "Some of these results are doubtful; see the notes after them.", "structure": {"cell": {"a": 9.811, "c": 24.129}, "sites": [["K", "6c", 0, 0, 0.2579], ["K", "18h", 0.1609, 0.8391, 0.5891], ["At", "3a", 0, 0, 0], ["At", "3b", 0, 0, 0.5], ["At", "9d", 0.5, 0, 0.5], ["Br", "9e", 0.5, 0, 0]], "relaxed_in": "r²SCAN+rVV10", "starting_structure": "a guess, made by putting other elements into another crystal's structure, with its cell estimated from like compounds, by learned potentials and a fit to DFT's volumes"}, "values": {"host_band_gap_eV": 4.01, "stable_charges": [1, 0, -1], "transition_levels": [{"charges": "+1/0", "above_valence_band_eV": 0.81, "below_conduction_band_eV": 3.21}, {"charges": "0/-1", "above_valence_band_eV": 1.72, "below_conduction_band_eV": 2.29}], "formation_energy_with_fermi_level_at_valence_band_top_eV": {"+1": 0.89, "0": 1.7, "-1": 3.42}, "formation_energy_with_fermi_level_in_mid_gap_eV": 1.42, "growth_for_these_energies": {"favours_the_defect": "most", "chemical_potentials_from_elements_at_0_K_eV": {"O": -1.3, "Br": -2.63}, "in_equilibrium_with": ["the phases into which the crystal would decompose, in its place", "solid KBr from the Materials Project", "solid KAt (structure by analogy)", "solid K₅AtO₆ (structure by analogy)", "solid K₄OAt₂ (structure by analogy)"]}, "unpaired_electrons": {"+1": 0, "0": 1, "-1": 0}, "capture_of_a_carrier": {"charge_before": 0, "captures": "electron", "zero_phonon_line_eV": 2.29, "relaxation_energy_eV": 1.83, "mean_phonon_energy_meV": null, "huang_rhys_factor": null, "classical_barrier_to_nonradiative_capture_eV": null, "emission_peak_if_radiative_eV": null, "emission_width_at_300_K_eV": null}}, "ground_state": {"method": "r²SCAN+rVV10", "program": "our DFT code", "energy_above_hull_meV_per_atom": 15, "magnetic_order": "none"}, "notes_on_the_results": {"notes": ["Aligned by the mean electrostatic potential, HSE06's valence-band top lies 0.32 eV below r²SCAN+rVV10's, and its conduction-band bottom 0.11 eV above r²SCAN+rVV10's, whose gap is 3.59 eV with the supercell's settings. These values leave out spin–orbit coupling, which narrows the ground state's gap by 0.81 eV. Unless it is said below, a deep level stays put while those edges move, so its depth changes by that edge's shift.", "At a charge of −1, it has 6 K at 2.72 to 2.84 Å, where Br had 6 K at 3.36 Å. At a charge of 0, with one unpaired electron and 83% of the atoms' spin on one O, it has 4 K at 2.59 to 2.84 Å and 1 At at 3.14 Å, where Br had 6 K at 3.36 Å (of which 3 K are now 5.39 to 5.64 Å away), and lies 2.7 Å off the site. At a charge of +1, it has 1 Br at 1.83 Å and 2 K at 2.68 Å, where Br had 6 K at 3.36 Å (of which 4 K are now 4.49 to 5.51 Å away), and lies 3.9 Å off the site.", "These energies put the crystal 15 meV per atom above its competing phases of other formulas, which is within the functional's error, so it is taken as level with them, which narrows the chemical potentials' range or fixes them.", "At a charge of 0 the defect can capture an electron from the conduction-band bottom, which frees 2.29 eV. The atoms then rearrange, by 19.3 amu^½ Å in mass-weighted distance, and give 1.83 eV to phonons, so the emission peaks at 0.46 eV. An atom moves by 1.5 Å or more, so that distance is too long if a like site lies nearer. By the forces that set off that motion, the phonons' mean energy is 9 meV, and so the Huang–Rhys factor is 202. That makes the band 0.30 eV wide at half its height in the cold, and 0.73 eV at 300 K. The two states' parabolas cross 0.03 eV up, which is the classical barrier to capture without light. Any error in HSE06's gap passes into these energies. One pair of parabolas doesn't describe so long a move, so the phonons' energy, the Huang–Rhys factor and the barrier can't be trusted. By these energies so much of what the capture frees goes to phonons that it would hardly give light, so its peak and width are only for information. In our tests in GaN, this method's emission peaks were 0.15 to 0.9 eV too low.", "At a charge of +1 at least one starting structure didn't settle, or rearranged the whole cell, and is left out.", "Br₂ and O₂ are taken as no richer than at 1000 K and 1 bar, and all else is at 0 K. With the Fermi level less than 0.59 eV below the conduction-band bottom its energy is below zero, so it would form until it had pushed the Fermi level back.", "At a charge of 0 and +1 it has moved so far that it is really an interstitial beside a vacancy. Only the nearest neighbours are listed, so longer bonds may be left out. HSE06 often makes so wide a gap too narrow, by a few tenths of an eV or, in the widest, by over 2 eV, so levels may lie further from one edge or both than is given, and one just inside the true gap may be missed. The edges' error also passes into the formation energies of charged states, and of those with a shallow or localised carrier."]}, "run_times": {"this_property": ["Our DFT code, r²SCAN single point, 2 runs (16 atoms): 23 s (16 k-points) and 52 s (4×4×4 k-mesh) on 4 vCPUs (Intel Xeon).", "Our DFT code, r²SCAN single point with band energies (16 atoms, 16 k-points, bands at 26 k-points): 18 s on 16 vCPUs (Intel Xeon).", "Our DFT code, r²SCAN single point with band energies, 2 runs (16 atoms): 22 s (16 k-points, bands at 3 k-points) and 43 s (3×3×3 k-mesh, bands at 4 k-points) on 4 vCPUs (Intel Xeon).", "Our DFT code, HSE06 single point (16 atoms, 2×2×2 k-mesh): 39 s on 16 vCPUs (AMD EPYC).", "Our DFT code, r²SCAN DFPT Γ-point phonons, permittivity and Born charges with their ground state (16 atoms, 16 k-points, 144-point k-mesh for the field's response in a reduced basis): 12 min on 16 vCPUs (Intel Xeon).", "pydefect, finite-size charge corrections, 12 runs: 2 to 3 s each on 4 vCPUs, summing to 30 s.", "Its runs, timed or not, include those on the perfect crystal, and any on an element, but not those behind its hull of competing phases."]}}